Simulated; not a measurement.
{"formula": "Ba4LuRe2O12", "space_group": "R-3m", "property": "relaxed structure and formation energy", "method": {"name": "r²SCAN", "program": "dft", "known_error": "On oxides and halides in our tests, it missed measured formation enthalpies by 0.07 eV per atom and volumes by 1% on average. Its competing phases and elements may have used any of our builds. Put on one zero, their energies agreed within 0.13 meV per atom in nine of ten, but about one magnetic run in fifty ended in another state."}, "notes": ["A learned potential took the relaxation's first steps, and DFT finished it. No distortion of lower symmetry was looked for, except any that an order of spins or orbitals brings, so the crystal may be unstable against one.", "The values with spin–orbit coupling rest on a further run, with no atom moved and the spins started along c. All the others leave it out.", "The hull is built from a list of measured and predicted phases of these elements, in the same method. Most of those were relaxed by a learned potential and then loosely by DFT, which in a few left the potential's cell as it was.", "In our tests the cohesive energies of 22 transition metals missed by 0.4 eV per atom on average, and a compound carries its elements' errors in proportion.", "The states at the Fermi level are averaged over about 0.1 eV.", "A label such as Ba1 counts that element's sites, in the structure's order.", "The formation energy is relative to bcc Ba, hcp Lu (ferromagnetic in r²SCAN, unlike the real metal; the moments lower that metal by about 25 meV per Lu atom), hcp Re and O₂ molecules.", "Our list of phases has no other structure of this formula, so none was compared.", "Without a U, r²SCAN can turn an insulating oxide or halide with moments into a metal.", "r²SCAN can give a metal moments that are too large, or that the real one lacks, and can choose the wrong order."], "caution": "Some of these results are doubtful; see the notes after them.", "structure": {"cell": {"a": 5.807, "c": 28.079}, "sites": [["Ba", "6c", 0, 0, 0.1336], ["Ba", "6c", 0, 0, 0.2893], ["Lu", "3a", 0, 0, 0], ["Re", "6c", 0, 0, 0.4212], ["O", "18h", 0.1553, 0.8447, 0.622], ["O", "18h", 0.1563, 0.8437, 0.4547]], "relaxed_in": "r²SCAN", "before_relaxation": {"source": "a guess, made by putting other elements into another crystal's structure, and relaxing or resizing it with learned potentials", "space_group": "R-3m", "cell": {"a": 5.795, "c": 28.034}, "sites": [["Ba", "6c", 0, 0, 0.1334], ["Ba", "6c", 0, 0, 0.2895], ["Lu", "3a", 0, 0, 0], ["Re", "6c", 0, 0, 0.4215], ["O", "18h", 0.1555, 0.8445, 0.6221], ["O", "18h", 0.1567, 0.8433, 0.4547]]}}, "values": {"formation_energy_eV_per_atom": -2.79, "energy_above_hull_meV_per_atom": 0, "cohesive_energy_eV_per_atom": 6.04, "band_gap_eV": 0.0, "states_at_fermi_level_per_eV_per_atom": 0.27, "unenhanced_sommerfeld_coefficient_mJ_per_K2_per_mol_of_atoms": 0.64, "density_g_per_cm3": 7.83, "volume_Å3_per_atom": 14.38, "magnetic_order": "ferromagnetic", "kind_of_order_is_decided_in_this_method": true, "net_moment_μB_per_formula_unit": 1.0, "formation_energy_with_spin_orbit_eV_per_atom": -2.784, "band_gap_with_spin_orbit_eV": 0.0, "states_at_fermi_level_with_spin_orbit_per_eV_per_atom": 0.34, "dimensions_of_bonding": 3, "is_polar": false, "nearest_neighbours_Å": {"Re–O": 1.83, "Lu–O": 2.19, "Ba–O": 2.81}, "neighbours": {"Ba1": "12 O (3 at 2.83, 6 at 2.93 and 3 at 3.07 Å) [BaO₁₂ anticuboctahedron]", "Ba2": "12 O (3 at 2.81, 6 at 2.91 and 3 at 2.94 Å) [BaO₁₂ cuboctahedron]", "Lu": "6 O at 2.19 Å [LuO₆ octahedron]", "Re": "6 O (3 at 1.83 and 3 at 1.98 Å) [ReO₆ octahedron, angles 86 to 96°]", "O1": "1 Re at 1.98 Å, 1 Lu at 2.19 Å and 4 Ba (2 at 2.91, 1 at 2.94 and 1 at 3.07 Å)", "O2": "1 Re at 1.83 Å and 4 Ba (1 at 2.81, 1 at 2.83 and 2 at 2.93 Å)"}, "shortest_distances_of_other_pairs_Å": {"Ba–Re": 3.57, "Ba–Lu": 3.57, "Ba–Ba": 3.83}, "lowest_mixture_of_other_formulas": [{"formula": "Ba6Lu2Re3O18", "space_group": "R-3m", "share_of_atoms": 0.509, "formation_energy_eV_per_atom": -2.839, "structure_is_by_analogy": true}, {"formula": "Ba6LuRe3O18", "space_group": "C2/m", "share_of_atoms": 0.491, "formation_energy_eV_per_atom": -2.731, "structure_is_by_analogy": true}], "energy_above_that_mixture_meV_per_atom": -4}, "notes_on_the_results": {"notes": ["Through its 12 O, Ba1 shares faces with 7 Ba, 1 Lu and 3 Re, and corners with 9 Ba and 3 Re. Through its 12 O, Ba2 shares faces with 7 Ba, 3 Lu and 4 Re, and corners with 9 Ba. Through its 6 O, Lu shares faces with 8 Ba, and corners with 6 Re. Through its 6 O, Re shares faces with 7 Ba, and corners with 3 Ba and 3 Lu.", "The relaxed crystal is itself among the listed phases, one built by analogy with a form of Ba₄MnRe₂O₁₂.", "The Re ions lie on a symmetry axis and, by a rough count from the net moment, may have their d level partly filled. Uniform strains that split it led to no clearly lower state, but no run started from a Jahn–Teller distortion that alternates from ion to ion. So r²SCAN could have missed a gap that needs such a distortion, or an order of the orbitals or charges.", "Its Fermi level lies about 0.3 eV above a gap of about 2.4 eV, with 1 electron between them for every 19 atoms."]}, "run_times": {"relaxation_and_ground_state": ["The learned potential PET-MAD, first guess at the structure, which DFT may not use (19 atoms): 13 s on 4 vCPUs (AMD EPYC).", "r²SCAN single point, 5 runs (19 atoms): from 11 s (64 k-points, spin-polarised, light settings) to 30 s (108 k-points, spin-polarised, light settings) on 4 vCPUs (AMD EPYC), summing to 87 s.", "r²SCAN single point, 15 runs (spin-polarised): from 8 s (19 atoms, 64 k-points, light settings) to 2.0 min (76 atoms, 64 k-points, light settings) on 16 vCPUs, summing to 6.2 min.", "r²SCAN relaxation (19 atoms, 196 k-points, spin-polarised, 6 steps): 33 s on 16 vCPUs (AMD EPYC).", "r²SCAN single point with band energies, 3 runs (19 atoms, 392 k-points, spin-polarised): from 24 s (bands at 20 k-points) to 34 s (bands at 98 k-points) on 16 vCPUs (AMD EPYC), summing to 82 s.", "r²SCAN single point with density of states (19 atoms, 64 k-points, 512-point k-mesh for the density of states, spin-polarised): 23 s on 16 vCPUs (AMD EPYC).", "r²SCAN+SOC single point with density of states (19 atoms, 64 k-points, 512-point k-mesh for the density of states): 40 s on 16 vCPUs (AMD EPYC).", "Together these used 2.6 vCPU-hours."]}}